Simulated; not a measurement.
{"formula": "Ba2La2Cu2Ti2O11", "space_group": "P4/mmm", "property": "electric field gradients and quadrupole couplings", "method": {"name": "r²SCAN+U (U = 3 eV on Cu and 1.4 eV on Ti)", "program": "dft", "known_error": "In our tests on 74 crystals, none a known magnet or with a U, 83 quadrupole couplings lay typically 10% from the measured ones, but small ones can be far off, and in four salts with nearly degenerate d orbitals Fe's Mössbauer splittings were mostly 1.6 to 3 times too large."}, "notes": ["The gradients are for atoms at rest. Vzz is the tensor's principal value of largest size. A coupling is the size of eQVzz/h, for the isotope's tabulated quadrupole moment Q (Stone, IAEA, INDC(NDS)-0833, 2021). A site's number counts its element's sites in the structure's order.", "The gradients are those of the magnetic state, whose order, uneven filling of the orbitals or slight distortion can give a site a gradient or an asymmetry that the structure's symmetry forbids. Where it makes a site's atoms differ, the largest is given. An NQR line leaves out the hyperfine field of that order, which would split it.", "The remaining notes are on the crystal's structure and ground state.", "In our tests on ten oxides and oxychlorides of divalent Cu, the gap in r²SCAN with a U missed measured ones by 0.4 eV on average, and was from 1.0 too narrow to 0.4 too wide.", "r²SCAN+U can choose the wrong magnetic order, or give one to a crystal that really has none."], "caution": "Some of these results are doubtful; see the notes after them.", "values": {"sites": {"Ba": {"Vzz_1e21_V_per_m2": 3.69, "asymmetry": 0.0, "isotope": "137Ba", "quadrupole_coupling_size_MHz": 21.0, "highest_NQR_line_MHz": 10.5}, "La1": {"Vzz_1e21_V_per_m2": -0.32, "asymmetry": 0.0, "isotope": "139La", "quadrupole_coupling_size_MHz": 1.61, "highest_NQR_line_MHz": 0.346}, "La2": {"Vzz_1e21_V_per_m2": -10.6, "asymmetry": 0.0, "isotope": "139La", "quadrupole_coupling_size_MHz": 52.8, "highest_NQR_line_MHz": 11.3}, "Cu": {"Vzz_1e21_V_per_m2": -11.5, "asymmetry": 0.0, "Vzz_axis": "along c", "isotope": "63Cu", "quadrupole_coupling_size_MHz": 61.4, "highest_NQR_line_MHz": 30.7}, "Ti": {"Vzz_1e21_V_per_m2": -4.05, "asymmetry": 0.0, "isotope": "49Ti", "quadrupole_coupling_size_MHz": 24.2, "highest_NQR_line_MHz": 5.19}, "O1": {"Vzz_1e21_V_per_m2": 0.49, "asymmetry": 0.0, "isotope": "17O", "quadrupole_coupling_size_MHz": 0.303, "highest_NQR_line_MHz": 0.091}, "O2": {"Vzz_1e21_V_per_m2": 0.6, "asymmetry": 0.0, "isotope": "17O", "quadrupole_coupling_size_MHz": 0.374, "highest_NQR_line_MHz": 0.112}, "O3": {"Vzz_1e21_V_per_m2": 1.76, "asymmetry": 0.81, "isotope": "17O", "quadrupole_coupling_size_MHz": 1.09, "highest_NQR_line_MHz": 0.297}, "O4": {"Vzz_1e21_V_per_m2": 10.6, "asymmetry": 0.32, "isotope": "17O", "quadrupole_coupling_size_MHz": 6.59, "highest_NQR_line_MHz": 1.94}}}, "structure": {"cell": {"a": 3.934, "c": 15.902}, "sites": [["Ba", "2g", 0, 0, 0.2662], ["La", "1a", 0, 0, 0], ["La", "1b", 0, 0, 0.5], ["Cu", "2h", 0.5, 0.5, 0.3883], ["Ti", "2h", 0.5, 0.5, 0.1272], ["O", "1c", 0.5, 0.5, 0], ["O", "2h", 0.5, 0.5, 0.2429], ["O", "4i", 0, 0.5, 0.115], ["O", "4i", 0, 0.5, 0.4008]], "relaxed_in": "r²SCAN+U (U = 3 eV on Cu and 1.4 eV on Ti)", "starting_structure": "a calculated one from the Materials Project"}, "ground_state": {"method": "r²SCAN+U", "program": "dft", "energy_above_hull_meV_per_atom": 0, "magnetic_order": "antiferromagnetic"}, "notes_on_the_results": {"notes": ["By Löwdin's projections, Cu's d orbitals hold 9.33 electrons, and dxy + dx²−y² − (dxz + dyz)/2 − dz² is −0.55, with z along the axis of Vzz. These counts move charge from anions to cations, so they compare only between sites with like neighbours, and to about 0.03 electron. A positive imbalance makes Vzz more positive, but uneven p orbitals, which aren't counted, often outweigh it.", "Where the asymmetry is near 1, Vzz's sign and axis say little.", "The remaining notes are on the crystal's structure and ground state.", "The electrons with a U may settle in several states, and this is the lowest that a search found in this cell."]}, "run_times": {"this_property": ["r²SCAN+U single point with electric field gradients (38 atoms, 100 k-points, spin-polarised): 66 s on 16 vCPUs (AMD EPYC).", "r²SCAN+U single point (38 atoms, 100 k-points, spin-polarised): 1.9 min on 16 vCPUs (AMD EPYC).", "Together these used 47 vCPU-minutes."]}}